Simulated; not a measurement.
{"formula": "HfZr3O8", "space_group": "P1", "property": "a calculation that gave no result", "of": {"calculation": "a search for hops corrected by DFT", "settings": {"ion": "O", "by": "vacancy", "directions": 3}}, "method": {"name": "a search for hops corrected by DFT, for the crystal as relaxed in r²SCAN", "program": "UPET 0.3.1, and the DFT code"}, "notes": ["The remaining notes are on the crystal's structure and ground state.", "The gap in r²SCAN is typically 20 to 30% too narrow, by our tests."], "structure": {"cell": {"a": 5.062, "b": 5.088, "c": 5.276, "alpha": 89.92, "beta": 89.98, "gamma": 89.85}, "sites": [["Hf", "1a", 0, 0, 0], ["Zr", "1a", 0.0015, 0.4996, 0.5627], ["Zr", "1a", 0.534, 0.9992, 0.501], ["Zr", "1a", 0.5339, 0.4999, 0.0624], ["O", "1a", 0.1996, 0.8585, 0.6688], ["O", "1a", 0.2, 0.3551, 0.8999], ["O", "1a", 0.3337, 0.8597, 0.1672], ["O", "1a", 0.3392, 0.361, 0.4006], ["O", "1a", 0.732, 0.7508, 0.8025], ["O", "1a", 0.7329, 0.2495, 0.7626], ["O", "1a", 0.8059, 0.7519, 0.3005], ["O", "1a", 0.807, 0.2502, 0.261]], "relaxed_in": "r²SCAN", "starting_structure": "an ordered model of a disordered alloy, made by putting other elements into a structure from the Materials Project or the Crystallography Open Database and relaxing it with the learned potential PET-OMat"}, "ground_state": {"method": "r²SCAN", "program": "dft", "energy_above_hull_meV_per_atom": 18, "magnetic_order": "none"}, "notes_on_the_results": {"notes": ["No barrier is given for O by vacancies in all three directions, since one candidate hop's saddle wasn't reached or wasn't sought, and the learned potential's rough energy halfway along it leaves open that this hop gives a lower path. The search ran in the learned potential PET-MAD, in a supercell of 48 atoms that repeats every 8.9 Å, with the crystal's lattice held. The vacancy is made by removing O²⁻, against a uniform background charge. As the potential relaxes it in this supercell, without DFT, the vacancy is lowest at O1. It is 0.01 eV higher at O2, 0.04 eV higher at O3, 0.11 eV higher at O4 and 0.28 eV higher at O8. In r²SCAN, O1 is the lowest, and O3 is 0.02 eV higher, O2 is 0.04 eV higher, O4 is 0.07 eV higher, O8 is 0.23 eV higher, O7 is 0.24 eV higher, O6 is 0.28 eV higher and O5 is 0.36 eV higher. Energies are counted from the vacancy's lowest form, and the potential's values, in the same supercell, are in brackets. Those come from structures that the potential relaxed and DFT didn't. The vacancy's hops calculated in r²SCAN are one from O1 to O2, of 2.81 Å along [021], with its saddle at 0.57 eV (0.70); one from O1 to O2, of 2.84 Å along [0 2 −1], at 0.59 eV (0.75); one from O3 to O4, of 2.82 Å along [0 2 −1], at 0.64 eV (0.75); one from O3 to O4, of 2.83 Å along [021], at 0.68 eV (0.75); one from O1 to O3, of 2.72 Å in the ac plane, at 0.69 eV (0.77); one from O3 to O7, of 2.55 Å, at 0.71 eV (0.93); one from O4 to O8, of 2.54 Å, at 0.73 eV (0.91); one from O2 to O4, of 2.73 Å, at 0.73 eV (0.82); one from O4 to O8, of 2.85 Å, at 0.81 eV (0.90); one from O3 to O7, of 2.82 Å, at 0.87 eV (0.90). The potential's own energies, on structures that it relaxed and DFT didn't, give 0.91 eV in this supercell. Taken as they stand, DFT's give a path in all three directions at 0.81 eV. That figure fails a check, so it may be far off, and doesn't count as a value. The potential's own figures are also in doubt, since the vacancy's forms shift against each other by 0.20 eV between supercells of 48 and 288 atoms. In the supercell the potential has 0.75 eV for the saddle that limits its own easiest path, and on the same structures, with no atom moved, a second potential, PET-OMat, has 0.74 eV."]}, "run_times": {"this_calculation": ["The learned potential PET-MAD, relaxations and nudged elastic bands for a vacancy's hops (47 atoms, at least 30 paths, minima and saddles relaxed again with 287 atoms): 38 min on 16 vCPUs (AMD EPYC).", "The learned potential PET-MAD, finite-difference Hessian to precondition DFT's steps, 18 runs (47 atoms): 31 to 52 s each on 4 vCPUs, summing to 12 min.", "r²SCAN single point, 38 runs (47 atoms, 1 k-point, charged cell): 6 to 15 s each on 4 vCPUs (AMD EPYC), summing to 6.9 min.", "Together these used 11 vCPU-hours."]}}